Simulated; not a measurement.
{"formula": "Cu2Te2Se", "space_group": "P-1", "property": "relaxed structure and formation energy", "method": {"name": "r²SCAN", "program": "dft", "known_error": "On compounds other than oxides and halides in our tests, it missed measured formation enthalpies by 0.06 eV per atom and volumes by 1.6% on average. Its competing phases and elements may have used one too. Put on one zero, their energies agreed within 0.13 meV per atom in nine of ten, but about one magnetic run in fifty ended in another state."}, "notes": ["The values with spin–orbit coupling rest on a further run, with no atom moved. All the others leave it out.", "The hull is built from a list of measured and predicted phases of these elements, in the same method. Most of those were relaxed by a learned potential and then loosely by DFT, which in a few left the potential's cell as it was.", "In our tests the cohesive energies of 22 transition metals missed by 0.4 eV per atom on average, and a compound carries its elements' errors in proportion.", "The states at the Fermi level are averaged over about 0.1 eV.", "A label such as Cu1 counts that element's sites, in the structure's order.", "The formation energy is relative to fcc Cu, trigonal Te and trigonal Se.", "Our list of phases has no other structure of this formula, so none was compared.", "r²SCAN puts Cu's and Ag's filled d levels too high, so such a compound's gap is typically 0.6 to 1.1 eV too narrow, and can close."], "values": {"formation_energy_eV_per_atom": -0.012, "energy_above_hull_meV_per_atom": 105, "cohesive_energy_eV_per_atom": 2.98, "band_gap_eV": 0.0, "states_at_fermi_level_per_eV_per_atom": 0.22, "unenhanced_sommerfeld_coefficient_mJ_per_K2_per_mol_of_atoms": 0.52, "density_g_per_cm3": 6.28, "volume_Å3_per_atom": 24.38, "magnetic_order": "none", "formation_energy_with_spin_orbit_eV_per_atom": -0.009, "band_gap_with_spin_orbit_eV": 0.0, "states_at_fermi_level_with_spin_orbit_per_eV_per_atom": 0.23, "dimensions_of_bonding": 3, "is_polar": false, "nearest_neighbours_Å": {"Cu–Se": 2.35, "Cu–Te": 2.54}, "neighbours": {"Cu1": "1 Se at 2.35 Å, 3 Te (2 at 2.58 and 1 at 2.89 Å) and 1 Cu at 2.60 Å [CuSeTe₃, with angles of 64 to 126°]", "Cu2": "2 Se at 2.42 and 2.48 Å and 2 Te at 2.54 and 2.58 Å [CuSe₂Te₂, with angles of 93 to 128°; 1 more Te at 3.32 Å]", "Te1": "2 Cu at 2.54 and 2.89 Å, 1 Se at 2.73 Å and 1 Te at 2.90 Å", "Te2": "3 Cu at 2.58 Å and 1 Te at 2.90 Å", "Se": "3 Cu (1 at 2.35, 1 at 2.42 and 1 at 2.48 Å) and 1 Te at 2.73 Å"}, "lowest_mixture_of_other_formulas": [{"formula": "CuSe", "space_group": "P-3m1", "share_of_atoms": 0.4, "formation_energy_eV_per_atom": -0.203, "structure_is_from": "our own calculations"}, {"formula": "CuTe", "space_group": "C2/m", "share_of_atoms": 0.4, "formation_energy_eV_per_atom": -0.091, "structure_is_from": "our own calculations"}, {"formula": "Te", "share_of_atoms": 0.2}], "energy_above_that_mixture_meV_per_atom": 105}, "structure": {"cell": {"a": 4.161, "b": 7.865, "c": 8.176, "alpha": 101.17, "beta": 103.09, "gamma": 104.14}, "sites": [["Cu", "2i", 0.0576, 0.1611, 0.4738], ["Cu", "2i", 0.204, 0.7476, 0.0986], ["Te", "2i", 0.0501, 0.6234, 0.7702], ["Te", "2i", 0.4337, 0.0826, 0.2775], ["Se", "2i", 0.2607, 0.3213, 0.7698]], "relaxed_in": "r²SCAN", "before_relaxation": {"source": "a calculated one from the Alexandria database", "space_group": "P-1", "cell": {"a": 4.175, "b": 7.854, "c": 8.291, "alpha": 100.48, "beta": 103.02, "gamma": 104.31}, "sites": [["Cu", "2i", 0.0642, 0.163, 0.4756], ["Cu", "2i", 0.196, 0.7459, 0.0975], ["Te", "2i", 0.0393, 0.6256, 0.7722], ["Te", "2i", 0.4381, 0.0808, 0.2789], ["Se", "2i", 0.268, 0.3227, 0.7683]]}}, "notes_on_the_results": {"notes": ["DFT reaches this structure both by itself and after a learned potential has taken the relaxation's first steps. No distortion of lower symmetry was looked for, except any that an order of spins or orbitals brings, so the crystal may be unstable against one.", "The CuTe in the mixture lies 12 meV per atom below a measured form, which is in space group Pmmn (COD 1526237).", "No lower state came from starting with parallel spins.", "It has no gap, as the valence and conduction bands overlap, by at least 0.52 eV.", "With spin–orbit coupling it has no gap, as the valence and conduction bands overlap by at least 0.50 eV. Without it there is none, as they overlap by at least 0.52 eV. The two overlaps come from different k-points, so a change in them needn't all be the coupling's."]}, "run_times": {"relaxation_and_ground_state": ["The learned potential PET-MAD, first guess at the structure, which DFT may not use (10 atoms): 11 s on 4 vCPUs (AMD EPYC).", "r²SCAN single point, 2 runs (10 atoms, 48 k-points, spin-polarised): 18 to 43 s each on 4 vCPUs (Intel Xeon).", "r²SCAN single point, 4 runs (10 atoms): from 8 s (140 k-points, light settings) to 22 s (420 k-points) on 16 vCPUs (AMD EPYC), summing to 48 s.", "r²SCAN relaxation, 2 runs (10 atoms): 20 s (72 k-points, 8 steps) and 24 s (160 k-points, 10 steps) on 16 vCPUs.", "r²SCAN single point with band energies (10 atoms, 220 k-points, bands at 517 k-points): 25 s on 16 vCPUs (AMD EPYC).", "r²SCAN single point with band energies (10 atoms, 220 k-points, bands at 30 k-points): 51 s on 4 vCPUs (Intel Xeon 6975P-C).", "r²SCAN single point with density of states (10 atoms, 84 k-points, 672-point k-mesh for the density of states): 30 s on 4 vCPUs (Intel Xeon 6975P-C).", "r²SCAN+SOC single point with density of states (10 atoms, 84 k-points, 672-point k-mesh for the density of states): 1.7 min on 16 vCPUs (AMD EPYC).", "r²SCAN+SOC single point with band energies (10 atoms, 84 k-points, bands at 15 k-points): 71 s on 4 vCPUs (AMD EPYC).", "Together these used 74 vCPU-minutes."]}}